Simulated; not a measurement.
{"formula": "LiPbVO4", "space_group": "P2_1/m", "property": "band gap", "method": {"name": "HSE06, without phonons or spin–orbit coupling, but for the values that name the coupling", "program": "dft"}, "notes": ["The change that spin–orbit coupling makes to the gap is from HSE06 made self-consistent with it.", "Coordinates of k are in the reciprocal axes of the conventional cell."], "values": {"band_gap_eV": 4.35, "gap_type": "indirect", "valence_top_at": "Γ", "conduction_bottom_at": "zone-boundary point k = (0, 0, 0.5)", "least_direct_gap_eV": 4.47, "least_direct_gap_at": "zone-boundary point k = (0, 0, 0.5)", "band_gap_with_spin_orbit_eV": 4.14, "least_direct_gap_with_spin_orbit_eV": 4.26}, "structure": {"cell": {"a": 5.002, "b": 5.712, "c": 7.009, "beta": 105.11}, "sites": [["Li", "2e", 0.1617, 0.25, 0.1017], ["Pb", "2e", 0.7396, 0.25, 0.4062], ["V", "2e", 0.5651, 0.25, 0.8401], ["O", "2e", 0.235, 0.25, 0.8406], ["O", "2e", 0.7734, 0.25, 0.074], ["O", "4f", 0.3714, 0.5002, 0.2877]], "relaxed_in": "r²SCAN+rVV10", "starting_structure": "a calculated one from the Alexandria database"}, "ground_state": {"method": "r²SCAN+rVV10", "program": "dft", "energy_above_hull_meV_per_atom": 46, "band_gap_eV": 3.56, "band_gap_with_spin_orbit_eV": 3.37, "magnetic_order": "none"}, "notes_on_the_results": {"on_the_method": {"known_error": "In our tests on 35 oxides of early transition metals to which it gave over 4 eV, HSE06's gap was always wider than the measured one, mostly an edge of absorption, by 1.0 eV on average."}}, "run_times": {"this_property": ["HSE06 single point with band energies, 2 runs (14 atoms, 24 k-points): 9 s (bands at 1 k-point) and 13 s (bands at 5 k-points) on 16 vCPUs (Intel Xeon).", "HSE06+SOC single point with band energies (14 atoms, 24 k-points, bands at 1 k-point): 63 s on 16 vCPUs (Intel Xeon).", "Together these used 23 vCPU-minutes."]}}